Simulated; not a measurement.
{"formula": "MgCoO(PO4)", "space_group": "P-1", "property": "refractive index and optical absorption", "method": {"name": "r²SCAN+U by independent particles, moved to HSE06's gap, without excitons, local fields, phonons or spin–orbit coupling", "program": "dft", "known_error": "We have no test on magnets, and in our tests on 54 other crystals with direct gaps over 1.2 eV, it missed the refractive index measured below the gap by 3% on average."}, "notes": ["In a magnet one shift for all transitions is crude, and those within an ion's own shell, which colour many such crystals, are missing.", "The onsets share the error of HSE06's gap. In our tests on 44 magnetic insulators of 3d metals, HSE06 missed the measured gap, mostly an edge of absorption, by 0.7 eV on average, and was usually too wide.", "Coordinates of k are in the reciprocal axes of the conventional cell.", "The remaining notes are on the crystal's structure and ground state.", "In our tests on oxides, the gap in r²SCAN with a U missed measured ones by 0.5 eV on average, and was about as often too wide as too narrow.", "r²SCAN+U can choose the wrong magnetic order, or give one to a crystal that really has none."], "structure": {"cell": {"a": 5.253, "b": 5.473, "c": 6.73, "alpha": 106.04, "beta": 106.29, "gamma": 97.57}, "sites": [["Mg", "2i", 0.2485, 0.6224, 0.2336], ["Co", "1a", 0, 0, 0], ["Co", "1b", 0, 0, 0.5], ["P", "2i", 0.3301, 0.6104, 0.7439], ["O", "2i", 0.0891, 0.9346, 0.2536], ["O", "2i", 0.1396, 0.6445, 0.8865], ["O", "2i", 0.2363, 0.7229, 0.5579], ["O", "2i", 0.3327, 0.3185, 0.6534], ["O", "2i", 0.3704, 0.2726, 0.1142]], "relaxed_in": "r²SCAN+U (U = 2.3 eV on Co)", "starting_structure": "a calculated one from the Alexandria database"}, "values": {"refractive_index_at_long_wavelengths": 1.9, "electronic_permittivity": 3.61, "refractive_index_at_589_nm": 2.0, "refractive_index_at_589_nm_by_polarisation": {"at 32° from a": 1.78, "at 23° from b": 1.81, "along c": 2.36}, "birefringence_at_long_wavelengths": 0.423, "birefringence_at_589_nm": 0.588, "onset_of_direct_absorption_at_1_per_μm_eV": 3.02, "onset_above_band_gap_eV": 0.04, "onset_of_direct_absorption_at_10_per_μm_eV": 3.11, "direct_absorption_at_589_nm_per_μm": 0, "efficiency_of_an_ideal_solar_cell_0.5_μm_thick_by_direct_absorption_percent": 4.3}, "ground_state": {"method": "r²SCAN+U", "program": "dft", "energy_above_hull_meV_per_atom": 61, "magnetic_order": "ferrimagnetic", "kind_of_order_is_decided_in_this_method": false}, "notes_on_the_results": {"notes": ["Every transition is moved up by 1.39 eV, which makes the least direct gap 3.02 eV, as in HSE06. The band gap in HSE06 is 2.98 eV, and without phonons nothing is absorbed between the two.", "The transition across r²SCAN+U's least direct gap, at the zone-boundary point k = (0.5, 0.5, −0.5), is weak: its Kane energy 2|p|²/m is 0.54 eV, as a mean over polarisations. No transition at that point up to 3.0 eV higher has a mean Kane energy of 1 eV. But absorption is strong just above that gap, so the transition across the least direct gap doesn't describe the edge.", "Some polarisation reaches 1 per μm at 3.02 eV, and at 3.76 eV all of them do, a spread of 0.74 eV. The first polarisation lies at 3° from c and the last nearly perpendicular to the bc plane, 89° apart.", "Up to 10 eV, the mean ε₂, smoothed by 0.1 eV, has peaks of 2.4 at 3.3 eV, 3.0 at 4.3 eV and 2.1 at 6.0 eV.", "Sunlight (AM1.5G) offers 2.0 mA/cm² above the band gap of 2.98 eV, of which a film 500 nm thick on a mirror, with no reflection at its front, absorbs 1.7. With only the radiative loss of a perfect absorber with that gap, a film's efficiency would be 4.3%.", "The remaining notes are on the crystal's structure and ground state.", "Its opposed Co moments are equal, as in an antiferromagnet, and it counts as ferrimagnetic only because no symmetry relates their sites."]}, "run_times": {"this_property": ["HSE06 single point with band energies (16 atoms, 45 k-points, bands at 7 k-points, spin-polarised): 40 s on 16 vCPUs (AMD EPYC).", "r²SCAN+U single point with independent-particle optics (16 atoms, 280 k-points, 114 bands, k·p interpolation between the k-points, spin-polarised): 79 s on 16 vCPUs (AMD EPYC).", "r²SCAN+U single point with independent-particle optics (16 atoms, 280 k-points, 1 k-point for the optics, 32 empty bands, spin-polarised): 73 s on 16 vCPUs (AMD EPYC).", "Together these used 51 vCPU-minutes."]}}